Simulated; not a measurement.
{"formula": "Ce3Pd20Ge6", "space_group": "Fm-3m", "property": "magnetic moments under pressure", "method": {"name": "r²SCAN, from cells of slightly less and more volume with the shape and atoms relaxed, at 0 K", "program": "dft", "known_error": "In our tests of r²SCAN on three strongly magnetic metals, the net moment's fall with pressure was within 12% of the measured one in two of them, but three times too small in YFe₂, and in 29 crystals whose d ln m/d ln V was 1 or more, another meta-GGA found no magnetic order in half, and typically differed by a factor of two in the rest."}, "notes": ["The remaining notes are on the crystal's structure and ground state.", "r²SCAN leaves the 4f electron of trivalent Ce at the Fermi level, which can make an insulator a metal. A partly filled 4f shell has several states in r²SCAN, and a calculation can end in one that is up to 0.1 eV per atom above the lowest.", "r²SCAN can give a metal moments that are too large, or that the real one lacks, and can choose the wrong order."], "caution": "Some of these results are doubtful; see the notes after them.", "structure": {"cell": {"a": 12.491}, "sites": [["Ce", "4a", 0, 0, 0], ["Ce", "8c", 0.25, 0.25, 0.25], ["Pd", "32f", 0.383, 0.383, 0.383], ["Pd", "48h", 0, 0.1742, 0.1742], ["Ge", "24e", 0.2676, 0, 0]], "relaxed_in": "r²SCAN", "starting_structure": "a calculated one from the Materials Project"}, "values": {"log_moment_slope_with_log_volume": null, "hydrostatic_bulk_modulus_GPa": null}, "ground_state": {"method": "r²SCAN", "program": "dft", "energy_above_hull_meV_per_atom": 0, "magnetic_order": "antiferromagnetic"}, "notes_on_the_results": {"notes": ["Under pressure the energy jumps in a strained cell, as it does where the electrons end in another state, so the numbers that follow may be far off, and don't count as results. With 2% less and more volume (steps of 0.02 in ln V), and the shape and atoms relaxed, in the same magnetic order, the pressure changes by +3.13 and −2.63 GPa, which is a bulk modulus of 144 GPa. The integral of the spin density's size, which is 0.10 μB per atom, changes by +1.80% when squeezed and by +7.16% when stretched. Those make no single slope, as where the spin state changes. The squeezed side alone gives a d ln m/d ln V of −0.90 and the stretched side 3.58, and neither counts as a result.", "Its elastic constants didn't settle whether the structure is mechanically stable, and these results are for it with its symmetry kept."]}, "run_times": {"this_property": ["r²SCAN relaxation in a fixed cell, 7 runs (58 atoms, 96 k-points, spin-polarised): from 24 min (6 steps) to 44 min (4 steps) on 16 vCPUs, summing to 4.0 h."]}}